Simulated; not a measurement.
{"formula": "SrMg2ZnGa", "space_group": "I4mm", "property": "Bader charges", "method": {"name": "r²SCAN, with Bader's analysis of the density", "program": "our DFT code", "known_error": "In our tests on over 100 crystals, our DFT code's and VASP's mean charges of an element differed by 0.01 e in the median, and by about 0.3 e at most, in perchlorates, where our DFT code's match a calculation with all the electrons."}, "notes": ["A Bader charge is not an oxidation state: in a salt it's usually smaller, and in an alloy it also counts how the atoms share the space.", "Our own script averages the atoms' charges, and gives any maximum of the density on a bond between two like atoms of a non-metal or metalloid to those atoms.", "Electrons between the atoms, as in an electride, count as an atom's unless the density has a maximum there."], "values": {"mean_charges_e": {"Sr": 1.35, "Mg": 1.28, "Zn": -1.78, "Ga": -2.14}, "mean_basin_volumes_Å3": {"Sr": 21.2, "Mg": 9.8, "Zn": 38.0, "Ga": 41.5}}, "structure": {"cell": {"a": 4.543, "c": 11.67}, "sites": [["Sr", "2a", 0, 0, 0], ["Mg", "4b", 0, 0.5, 0.2465], ["Zn", "2a", 0, 0, 0.3915], ["Ga", "2a", 0, 0, 0.6062]], "relaxed_in": "r²SCAN", "starting_structure": "a calculated one from the Open Quantum Materials Database"}, "ground_state": {"method": "r²SCAN", "program": "our DFT code", "energy_above_hull_meV_per_atom": 9, "magnetic_order": "none"}, "run_times": {"this_property": ["Our DFT code, r²SCAN single point with Bader charges (5 atoms, 864 k-points): 20 s on 4 vCPUs (AMD EPYC)."]}}